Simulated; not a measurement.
{"series": "The intrinsic stacking fault on (1 1 1) in diamond-cubic Si(1−x)Sn(x)", "what_changes": "the composition", "about": "These values are gathered from the members' own records, and the series may have further members that aren't given here. A pair of members is compared in the methods that have both. The methods disagree on it if two put it in opposite orders, each by more than any stated margin, and it's otherwise too close to tell if one is within that margin. Signs are counted likewise. A percentage is null where the mean size is within the margin. Agreement between methods doesn't show that they're right.", "quantities": [{"quantity": "the fault's energy, in mJ/m²", "methods_and_checks": ["r²SCAN relaxed a member in our DFT code, with plane waves and PAW, and any other functional is a single point on that structure, scaled to its own volume but for HSE06 and TASK. The changes from the pure host missed their check against six measured alloys, of Cu, Ag, Ni and Ge. All fell, as measured, but five fell too far, and the median error was 91% (19 mJ/m²). In Cu that can take the energy below zero, where the measured ones stay positive. The one semiconductor was GeSi, whose measured change is within its own error. Real alloys needn't be random."], "members": [{"member": "x = 0", "r2SCAN": 54.6, "HSE06": 52.5, "PBEsol": 34.7, "r2SCAN in VASP": 56.4}, {"member": "x = 0.083", "note": "Its 3 quasirandom cells span 2.3 mJ/m².", "r2SCAN": 48.2, "HSE06": 46.1, "PBEsol": 30.4}, {"member": "x = 0.167", "note": "Its 3 quasirandom cells span 5.9 mJ/m².", "r2SCAN": 44.2, "HSE06": 41.8, "PBEsol": 28.4}], "agreement": {"margin": 3.0, "all methods": {"on_each_member's_sign": {"agree": 3, "disagree": 0}, "on_each_pair's_order": {"agree": 2, "disagree": 0, "too_close_to_tell": 1}}, "HSE06 against r2SCAN": {"on_each_member's_sign": {"agree": 3, "disagree": 0}, "on_each_pair's_order": {"agree": 3, "disagree": 0}, "mean_difference": -2.2, "mean_absolute_difference_as_percent_of_the_mean_size": 4.5, "mean_absolute_difference_in_changes_between_members_as_percent_of_their_mean_size": 2.9}, "PBEsol against r2SCAN": {"on_each_member's_sign": {"agree": 3, "disagree": 0}, "on_each_pair's_order": {"agree": 2, "disagree": 0, "too_close_to_tell": 1}, "mean_difference": -17.8, "mean_absolute_difference_as_percent_of_the_mean_size": 36.4, "mean_absolute_difference_in_changes_between_members_as_percent_of_their_mean_size": 39.4}}}]}